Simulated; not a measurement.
{"formula": "LiAg2AlF6", "space_group": "Fm-3m", "property": "orbital make-up of the electronic states", "method": {"name": "r²SCAN, with Löwdin's projections of the states", "program": "our DFT code", "known_error": "In our tests on 61 crystals, our DFT code and VASP agreed within 0.05 eV on a centre and 1 point on a share nine times in ten, but another choice of orbitals often changes a share by 10 to 60% of itself, and typically moves a centre by 0.1 eV, or by 0.3 for an early metal's d and 0.7 for a metal's p."}, "notes": ["Our DFT code projects the states on free atoms' orbitals, made orthogonal by Löwdin's method, and our own script averages over energy, so counts and shares are approximate.", "A shell's centre is the mean energy of the middle 80% of its filled states, over all its element's atoms, and its marks are the means around their 10% and 90% points. Its count includes its share of the bonds, so a formally empty shell has one too.", "What a shell has below the lowest energy that is counted, as in the 2s bands of N, O and F, is left out, so its count can be short.", "Energies are from the valence-band top, and states are counted down to −12 eV. A shell may have gaps between its marks, so its centre is a mean and needn't be a level. Weight in a distant band can pull a mark far out, and the centre too.", "The shares of the highest filled and the lowest empty state are means over any states that are degenerate with them. Those within 0.3 eV can differ, since a flatter band nearby can outweigh that state.", "The remaining notes are on the crystal's structure and ground state.", "r²SCAN puts Cu's and Ag's filled d levels too high, so such a compound's gap is typically 1 to 2 eV too narrow, and can close."], "caution": "Some of these results are doubtful; see the notes after them.", "values": {"filled_shells": {"Ag 4d": {"electrons_per_atom": 10.0, "centre_eV": -0.41, "lower_mark_eV": -1.8, "upper_mark_eV": -0.1}, "Al 3p": {"electrons_per_atom": 0.5, "centre_eV": -4.9, "lower_mark_eV": -5.4, "upper_mark_eV": -3.6}, "F 2p": {"electrons_per_atom": 5.7, "centre_eV": -3.67, "lower_mark_eV": -5.4, "upper_mark_eV": -2.0}}, "shares_within_0.3_eV_of_the_valence_band_top_percent": {"Ag 4d": 85, "F 2p": 15}, "shares_within_0.3_eV_of_the_conduction_band_bottom_percent": {"F 2p": 2, "the rest": 97}, "shares_of_the_highest_filled_state_percent": {"Ag 4d": 83, "F 2p": 17}, "shares_of_the_lowest_empty_state_percent": {"the rest": 100}}, "structure": {"cell": {"a": 7.623}, "sites": [["Li", "4a", 0, 0, 0], ["Ag", "8c", 0.25, 0.25, 0.25], ["Al", "4b", 0.5, 0.5, 0.5], ["F", "24e", 0.2627, 0, 0]], "relaxed_in": "r²SCAN", "starting_structure": "a calculated one from the Open Quantum Materials Database"}, "ground_state": {"method": "r²SCAN", "program": "our DFT code", "energy_above_hull_meV_per_atom": 0, "magnetic_order": "none"}, "notes_on_the_results": {"notes": ["The rest of the states lies in shells that aren't named, such as most elements' outer s, or in no orbital, as between the atoms. At the conduction-band bottom it is so large that the named shells are a poor description. Most metals' empty p shells aren't projected on, so their neighbours' counts and shares take in part of that weight."]}, "run_times": {"this_property": ["Our DFT code, r²SCAN single point with density of states (10 atoms, 6×6×6 k-mesh, 13×13×13 k-mesh for the density of states): 8 s on 4 vCPUs (AMD EPYC)."]}}